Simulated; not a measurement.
{"series": "The ions of TiClₙI, in the gas", "what_changes": "the number of Cl ligands, n", "about": "These values are gathered from the members' own records, and the series may have further members that aren't given here. A pair of members is compared in the methods that have both. The methods disagree on it if two put it in opposite orders, each by more than any stated margin, and it's otherwise too close to tell if one is within that margin. Signs are counted likewise. A percentage is null where the mean size is within the margin. Agreement between methods doesn't show that they're right.", "quantities": [{"quantity": "the vertical ionisation energy, in eV", "methods_and_checks": ["Single points in PySCF, in a triple-zeta basis with diffuse functions (quadruple zeta for CCSD(T)), on ωB97X-D3(BJ) structures, with a shared spin–orbit shift and, unless the value is vertical, zero-point energy. A member may never have been made. The check that follows covers only the members that are marked as within it. On 24 measured vertical ionisation energies of transition metals' compounds (d⁰ and d¹⁰ halides and oxides, metallocenes and two carbonyls), ωB97M-V is off by a mean of 0.22 eV (2.3%), which passes the limit of 5% that was set beforehand, as do its trends."], "members": [{"member": "TiI", "note": "It's within the check. In r²SCAN-D4, TiI⁺ at the neutral's structure slid away from the electronic state that it started in.", "ωB97M-V": 6.87, "PBE0-D3(BJ)": 6.98, "r²SCAN-D4": 6.96, "B2GP-PLYP-D3(BJ)": 6.85, "CCSD(T)": 6.91}, {"member": "TiClI", "note": "It's within the check.", "ωB97M-V": 8.36, "PBE0-D3(BJ)": 8.2, "r²SCAN-D4": 8.05, "B2GP-PLYP-D3(BJ)": 8.18, "CCSD(T)": 8.23}, {"member": "TiCl2I", "note": "It's within the check. ωB97M-V is 0.52 eV from CCSD(T) for this value, so the main value is unsure. CCSD(T) is unsure, since its triples move it by 0.91 eV for this value.", "ωB97M-V": 9.17, "PBE0-D3(BJ)": 8.89, "r²SCAN-D4": 8.53, "B2GP-PLYP-D3(BJ)": 8.46, "CCSD(T)": 8.65}, {"member": "TiCl3I", "note": "It's within the check.", "ωB97M-V": 10.02, "PBE0-D3(BJ)": 10.01, "r²SCAN-D4": 9.93, "B2GP-PLYP-D3(BJ)": 10.05, "CCSD(T)": 10.09}], "agreement": {"margin": 0.05, "all methods": {"on_each_member's_sign": {"agree": 4, "disagree": 0}, "on_each_pair's_order": {"agree": 6, "disagree": 0}}, "PBE0-D3(BJ) against ωB97M-V": {"on_each_member's_sign": {"agree": 4, "disagree": 0}, "on_each_pair's_order": {"agree": 6, "disagree": 0}, "mean_difference": -0.085, "mean_absolute_difference_as_percent_of_the_mean_size": 1.6, "mean_absolute_difference_in_changes_between_members_as_percent_of_their_mean_size": 12.9}, "r²SCAN-D4 against ωB97M-V": {"on_each_member's_sign": {"agree": 4, "disagree": 0}, "on_each_pair's_order": {"agree": 6, "disagree": 0}, "mean_difference": -0.237, "mean_absolute_difference_as_percent_of_the_mean_size": 3.3, "mean_absolute_difference_in_changes_between_members_as_percent_of_their_mean_size": 23.5}, "B2GP-PLYP-D3(BJ) against ωB97M-V": {"on_each_member's_sign": {"agree": 4, "disagree": 0}, "on_each_pair's_order": {"agree": 6, "disagree": 0}, "mean_difference": -0.22, "mean_absolute_difference_as_percent_of_the_mean_size": 2.7, "mean_absolute_difference_in_changes_between_members_as_percent_of_their_mean_size": 23.2}, "CCSD(T) against ωB97M-V": {"on_each_member's_sign": {"agree": 4, "disagree": 0}, "on_each_pair's_order": {"agree": 6, "disagree": 0}, "mean_difference": -0.135, "mean_absolute_difference_as_percent_of_the_mean_size": 2.2, "mean_absolute_difference_in_changes_between_members_as_percent_of_their_mean_size": 18.9}}}, {"quantity": "the adiabatic ionisation energy, in eV", "methods_and_checks": ["Single points in PySCF, in a triple-zeta basis with diffuse functions (quadruple zeta for CCSD(T)), on ωB97X-D3(BJ) structures, with a shared spin–orbit shift and, unless the value is vertical, zero-point energy. A member may never have been made. Each ion has the lowest form that any start reached. Other isomers weren't searched for, and may lie lower. The check that follows covers only the members that are marked as within it. On 23 measured adiabatic ionisation energies of transition metals' compounds (small oxides, carbonyls, Cp compounds and three monofluorides), ωB97M-V is off by a mean of 0.22 eV (2.9%), which passes the limit of 5% that was set beforehand, as do its trends."], "members": [{"member": "TiI", "ωB97M-V": 6.82, "PBE0-D3(BJ)": 6.86, "r²SCAN-D4": 6.9, "B2GP-PLYP-D3(BJ)": 6.75, "CCSD(T)": 6.75}, {"member": "TiClI", "ωB97M-V": 8.08, "PBE0-D3(BJ)": 7.92, "r²SCAN-D4": 7.76, "B2GP-PLYP-D3(BJ)": 7.91, "CCSD(T)": 7.93}, {"member": "TiCl2I", "note": "ωB97M-V is 0.45 eV from CCSD(T) for this value, so the main value is unsure. CCSD(T) is unsure, since its triples move it by 0.81 eV for this value.", "ωB97M-V": 8.97, "PBE0-D3(BJ)": 8.71, "r²SCAN-D4": 8.41, "B2GP-PLYP-D3(BJ)": 8.35, "CCSD(T)": 8.52}, {"member": "TiCl3I", "ωB97M-V": 9.67, "PBE0-D3(BJ)": 9.71, "r²SCAN-D4": 9.71, "B2GP-PLYP-D3(BJ)": 9.74, "CCSD(T)": 9.76}], "agreement": {"margin": 0.05, "all methods": {"on_each_member's_sign": {"agree": 4, "disagree": 0}, "on_each_pair's_order": {"agree": 6, "disagree": 0}}, "PBE0-D3(BJ) against ωB97M-V": {"on_each_member's_sign": {"agree": 4, "disagree": 0}, "on_each_pair's_order": {"agree": 6, "disagree": 0}, "mean_difference": -0.085, "mean_absolute_difference_as_percent_of_the_mean_size": 1.5, "mean_absolute_difference_in_changes_between_members_as_percent_of_their_mean_size": 11.7}, "r²SCAN-D4 against ωB97M-V": {"on_each_member's_sign": {"agree": 4, "disagree": 0}, "on_each_pair's_order": {"agree": 6, "disagree": 0}, "mean_difference": -0.19, "mean_absolute_difference_as_percent_of_the_mean_size": 3.0, "mean_absolute_difference_in_changes_between_members_as_percent_of_their_mean_size": 24.2}, "B2GP-PLYP-D3(BJ) against ωB97M-V": {"on_each_member's_sign": {"agree": 4, "disagree": 0}, "on_each_pair's_order": {"agree": 6, "disagree": 0}, "mean_difference": -0.198, "mean_absolute_difference_as_percent_of_the_mean_size": 2.8, "mean_absolute_difference_in_changes_between_members_as_percent_of_their_mean_size": 23.0}, "CCSD(T) against ωB97M-V": {"on_each_member's_sign": {"agree": 4, "disagree": 0}, "on_each_pair's_order": {"agree": 6, "disagree": 0}, "mean_difference": -0.145, "mean_absolute_difference_as_percent_of_the_mean_size": 2.3, "mean_absolute_difference_in_changes_between_members_as_percent_of_their_mean_size": 18.0}}}, {"quantity": "the adiabatic electron affinity, in eV", "methods_and_checks": ["Single points in PySCF, in a triple-zeta basis with diffuse functions (quadruple zeta for CCSD(T)), on ωB97X-D3(BJ) structures, with a shared spin–orbit shift and, unless the value is vertical, zero-point energy. A member may never have been made. Each ion has the lowest form that any start reached. Other isomers weren't searched for, and may lie lower. The check that follows covers only the members that are marked as within it. On 36 measured adiabatic electron affinities of transition metals' compounds (mostly oxides and carbonyls, with only two halides), ωB97M-V is off by a mean of 0.20 eV (9.8%), which passes the limit of 12% that was set beforehand, as do its trends."], "members": [{"member": "TiI", "ωB97M-V": 1.31, "PBE0-D3(BJ)": 1.11, "r²SCAN-D4": 1.01, "B2GP-PLYP-D3(BJ)": 1.28, "CCSD(T)": 1.45}, {"member": "TiClI", "note": "The methods disagree on the spin of TiClI⁻: the doublet is lower in ωB97M-V, by up to 0.04 eV. The relaxed TiClI⁻ is taken as the quartet in every method.", "ωB97M-V": 1.46, "PBE0-D3(BJ)": 1.53, "r²SCAN-D4": 1.58, "B2GP-PLYP-D3(BJ)": 1.38, "CCSD(T)": 1.34}, {"member": "TiCl2I", "ωB97M-V": 2.43, "PBE0-D3(BJ)": 2.25, "r²SCAN-D4": 2.05, "B2GP-PLYP-D3(BJ)": 2.18, "CCSD(T)": 2.18}, {"member": "TiCl3I", "note": "ωB97M-V is 0.45 eV from CCSD(T) for this value, so the main value is unsure. CCSD(T) is unsure, since its triples move it by 0.74 eV for this value.", "ωB97M-V": 3.25, "PBE0-D3(BJ)": 2.95, "r²SCAN-D4": 2.56, "B2GP-PLYP-D3(BJ)": 2.66, "CCSD(T)": 2.8}], "agreement": {"margin": 0.05, "all methods": {"on_each_member's_sign": {"agree": 4, "disagree": 0}, "on_each_pair's_order": {"agree": 5, "disagree": 1}}, "PBE0-D3(BJ) against ωB97M-V": {"on_each_member's_sign": {"agree": 4, "disagree": 0}, "on_each_pair's_order": {"agree": 6, "disagree": 0}, "mean_difference": -0.152, "mean_absolute_difference_as_percent_of_the_mean_size": 8.9, "mean_absolute_difference_in_changes_between_members_as_percent_of_their_mean_size": 16.6}, "r²SCAN-D4 against ωB97M-V": {"on_each_member's_sign": {"agree": 4, "disagree": 0}, "on_each_pair's_order": {"agree": 6, "disagree": 0}, "mean_difference": -0.313, "mean_absolute_difference_as_percent_of_the_mean_size": 17.6, "mean_absolute_difference_in_changes_between_members_as_percent_of_their_mean_size": 37.0}, "B2GP-PLYP-D3(BJ) against ωB97M-V": {"on_each_member's_sign": {"agree": 4, "disagree": 0}, "on_each_pair's_order": {"agree": 6, "disagree": 0}, "mean_difference": -0.237, "mean_absolute_difference_as_percent_of_the_mean_size": 11.2, "mean_absolute_difference_in_changes_between_members_as_percent_of_their_mean_size": 27.2}, "CCSD(T) against ωB97M-V": {"on_each_member's_sign": {"agree": 4, "disagree": 0}, "on_each_pair's_order": {"agree": 5, "disagree": 1}, "mean_difference": -0.17, "mean_absolute_difference_as_percent_of_the_mean_size": 11.4, "mean_absolute_difference_in_changes_between_members_as_percent_of_their_mean_size": 28.0}}}, {"quantity": "the peak of the total cross section for ionisation by electrons, in Å²", "methods_and_checks": ["The binary-encounter-Bethe (BEB) model, on PySCF's Hartree–Fock orbitals with its threshold moved to DFT's ionisation energy, or on G₀W₀'s levels from ωB97X-D3(BJ). Both have core potentials beyond Ne. On 1 measured peak cross section of a transition metal's compound, BEB on Hartree–Fock's levels is off by 0.30 Å² (2.0%), but that is too few to judge."], "members": [{"member": "TiI", "BEB on Hartree–Fock's levels": 10.2, "BEB on G₀W₀'s levels": 11.1}, {"member": "TiClI", "BEB on Hartree–Fock's levels": 11.9, "BEB on G₀W₀'s levels": 13.0}, {"member": "TiCl2I", "BEB on Hartree–Fock's levels": 14.1, "BEB on G₀W₀'s levels": 15.5}, {"member": "TiCl3I", "BEB on Hartree–Fock's levels": 16.6, "BEB on G₀W₀'s levels": 18.6}], "agreement": {"BEB on G₀W₀'s levels against BEB on Hartree–Fock's levels": {"on_each_member's_sign": {"agree": 4, "disagree": 0}, "on_each_pair's_order": {"agree": 6, "disagree": 0}, "mean_difference": 1.35, "mean_absolute_difference_as_percent_of_the_mean_size": 10.2, "mean_absolute_difference_in_changes_between_members_as_percent_of_their_mean_size": 16.8}}}, {"quantity": "the mean static electronic polarisability, in Å³", "methods_and_checks": ["ωB97M-V without its VV10 term, in PySCF, with all electrons in x2c-TZVPPall and diffuse functions. The polarisability is the electronic part alone, from the dipole in small static fields. The check that follows covers only the members that are marked as within it. On 16 measured polarisabilities (of hydrides, halides, three metallocenes and OsO4), ωB97M-V is off by a mean of 0.31 Å³ (3.6%), which passes the limit of 6% that was set beforehand, as do its trends."], "members": [{"member": "TiI", "ωB97M-V": 18.4}, {"member": "TiClI", "ωB97M-V": 12.8}, {"member": "TiCl2I", "ωB97M-V": 14.7}, {"member": "TiCl3I", "ωB97M-V": 17.2}]}]}